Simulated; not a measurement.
{"formula": "Co3RhGa4", "space_group": "Pmmm", "property": "orbital make-up of the electronic states", "method": {"name": "r²SCAN, with Löwdin's projections of the states", "program": "our DFT code", "known_error": "In our tests on 61 crystals, our DFT code and VASP agreed within 0.05 eV on a centre and 1 point on a share nine times in ten, but another choice of orbitals often changes a share by 10 to 60% of itself, and typically moves a centre by 0.1 eV, or by 0.3 for an early metal's d and 0.7 for a metal's p."}, "notes": ["Our DFT code projects the states on free atoms' orbitals, made orthogonal by Löwdin's method, and our own script averages over energy, so counts and shares are approximate.", "A shell's centre is the mean energy of the middle 80% of its filled states, over all its element's atoms, and its marks are the means around their 10% and 90% points. Its count includes its share of the bonds, so a formally empty shell has one too.", "Energies are from the Fermi level, and states are counted down to −12 eV, or −17 for Ga 4s and Ga 4p. A shell may have gaps between its marks, so its centre is a mean and needn't be a level. Weight in a distant band can pull a mark far out, and the centre too.", "Densities of states are of both spins, and are converged to about 5%, except beside narrow peaks and in dips. Those at the Fermi level are averaged over about 0.1 eV, so beside a steep edge they take in its tail.", "The rest of the states lies in shells that aren't named, such as most elements' outer s, or in no orbital, as between the atoms. Most metals' empty p shells aren't projected on, so their neighbours' counts and shares take in part of that weight.", "The remaining notes are on the crystal's structure and ground state.", "r²SCAN puts the magnetic metals Cr, Fe and Co too low in energy beside many of their compounds, so one that has been made can seem unstable, most of all where that element is among its competing phases.", "r²SCAN can give a metal moments that are too large, or that the real one lacks, and can choose the wrong order."], "caution": "The crystal's structure or ground state is in some doubt; see the notes after the results.", "structure": {"cell": {"a": 2.922, "b": 4.093, "c": 8.169}, "sites": [["Co", "1a", 0, 0, 0], ["Co", "2r", 0, 0.5, 0.2466], ["Rh", "1c", 0, 0, 0.5], ["Ga", "1f", 0.5, 0.5, 0], ["Ga", "1h", 0.5, 0.5, 0.5], ["Ga", "2s", 0.5, 0, 0.2398]], "relaxed_in": "r²SCAN", "starting_structure": "a calculated one from the Alexandria database"}, "values": {"filled_shells": {"Co 3d": {"electrons_per_atom": 8.0, "centre_eV": -1.82, "lower_mark_eV": -3.8, "upper_mark_eV": -0.7}, "Rh 4d": {"electrons_per_atom": 8.4, "centre_eV": -3.24, "lower_mark_eV": -5.8, "upper_mark_eV": -1.3}, "Ga 4s": {"electrons_per_atom": 1.0, "centre_eV": -7.89, "lower_mark_eV": -10.7, "upper_mark_eV": -4.5}, "Ga 4p": {"electrons_per_atom": 2.3, "centre_eV": -4.63, "lower_mark_eV": -9.1, "upper_mark_eV": -1.4}}, "states_at_the_fermi_level_per_eV_per_atom": 0.3, "mean_states_per_eV_per_atom_in_ranges_from_the_fermi_level": {"−1.5 to 0 eV": 1.09, "−0.3 to 0 eV": 0.31, "0 to 0.3 eV": 0.27, "0 to 1.5 eV": 0.44}, "shares_at_the_fermi_level_percent": {"Co 3d": 58, "Ga 4p": 20, "Rh 4d": 13, "Ga 4s": 2, "the rest": 7}, "states_at_the_fermi_level_per_eV_per_atom_of_its_element": {"Co 3d": 0.46, "Rh 4d": 0.3, "Ga 4s": 0.014, "Ga 4p": 0.12}}, "ground_state": {"method": "r²SCAN", "program": "our DFT code", "energy_above_hull_meV_per_atom": 15, "magnetic_order": "antiferromagnetic"}, "notes_on_the_results": {"notes": ["Within 1.5 eV of the Fermi level the density of states, per eV and atom and averaged over about 0.1 eV, is highest (2.05) at −1.40 eV. It stays above half of that from −2.18 to −0.68 eV, which reaches beyond those 1.5 eV. Within 1.5 eV of the Fermi level it is lowest (0.26) at +0.20 eV.", "The remaining notes are on the crystal's structure and ground state.", "In its magnetic order, a distortion strains the crystal by up to 1.2% and shifts atoms by up to 0.02 Å, which is averaged out in the structure that is given."]}, "run_times": {"this_property": ["Our DFT code, r²SCAN single point with density of states (16 atoms, 300 k-points, 1,408-point k-mesh for the density of states, spin-polarised): 88 s on 16 vCPUs (AMD EPYC)."]}}